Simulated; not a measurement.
{"formula": "Pb2Ge(SeO3)4", "space_group": "P2_1/c", "property": "electric field gradients and quadrupole couplings", "method": {"name": "r²SCAN", "program": "dft", "known_error": "In our tests on 74 crystals, 83 quadrupole couplings of various elements lay typically 10% from the measured ones, and within 25% four times in five, though small ones can be far off."}, "notes": ["The gradients are for atoms at rest. Vzz is the tensor's principal value of largest size. A coupling is the size of eQVzz/h, for the isotope's tabulated quadrupole moment Q (Stone, IAEA, INDC(NDS)-0833, 2021). A site's number counts its element's sites in the structure's order.", "Spin–orbit coupling is left out, which can move the gradients at and beside Pb. In our tests it moved some heavy elements' by next to nothing, and Bi's in Bi₂Se₃ by over half.", "We haven't compared a gradient at Pb with measurement, so the known error doesn't cover it.", "The remaining notes are on the crystal's structure and ground state.", "The gap in r²SCAN is typically 20 to 30% too narrow, by our tests.", "With spin–orbit coupling a gap in r²SCAN is usually too narrow, so it needn't be nearer the real one than the gap without."], "caution": "The crystal's structure or ground state is in some doubt; see the notes after the results.", "structure": {"cell": {"a": 9.014, "b": 6.69, "c": 9.313, "beta": 96.36}, "sites": [["Pb", "4e", 0.4618, 0.2372, 0.0966], ["Ge", "2a", 0, 0, 0], ["Se", "4e", 0.1586, 0.1888, 0.2949], ["Se", "4e", 0.2389, 0.6894, 0.1317], ["O", "4e", 0.0338, 0.1176, 0.8236], ["O", "4e", 0.127, 0.1921, 0.1069], ["O", "4e", 0.1685, 0.6669, 0.4841], ["O", "4e", 0.3229, 0.1916, 0.813], ["O", "4e", 0.3475, 0.6373, 0.7246], ["O", "4e", 0.3711, 0.5624, 0.0487]], "relaxed_in": "r²SCAN", "starting_structure": "a calculated one from the Materials Project"}, "values": {"sites": {"Pb": {"Vzz_1e21_V_per_m2": -12.7, "asymmetry": 0.39}, "Ge": {"Vzz_1e21_V_per_m2": 2.47, "asymmetry": 0.56, "isotope": "73Ge", "quadrupole_coupling_size_MHz": 11.7, "highest_NQR_line_MHz": 1.9}, "Se1": {"Vzz_1e21_V_per_m2": -36.6, "asymmetry": 0.15}, "Se2": {"Vzz_1e21_V_per_m2": -36.1, "asymmetry": 0.08}, "O1": {"Vzz_1e21_V_per_m2": 13.9, "asymmetry": 0.58, "Vzz_axis": "at 13° to its shortest bond (to Se)", "isotope": "17O", "quadrupole_coupling_size_MHz": 8.59, "highest_NQR_line_MHz": 2.43}, "O2": {"Vzz_1e21_V_per_m2": 14.3, "asymmetry": 0.61, "Vzz_axis": "towards a neighbouring Se", "isotope": "17O", "quadrupole_coupling_size_MHz": 8.88, "highest_NQR_line_MHz": 2.5}, "O3": {"Vzz_1e21_V_per_m2": 14.0, "asymmetry": 0.66, "Vzz_axis": "at 13° to its shortest bond (to Se)", "isotope": "17O", "quadrupole_coupling_size_MHz": 8.67, "highest_NQR_line_MHz": 2.43}, "O4": {"Vzz_1e21_V_per_m2": 13.7, "asymmetry": 0.33, "Vzz_axis": "towards a neighbouring Se", "isotope": "17O", "quadrupole_coupling_size_MHz": 8.5, "highest_NQR_line_MHz": 2.5}, "O5": {"Vzz_1e21_V_per_m2": 13.6, "asymmetry": 0.37, "Vzz_axis": "towards a neighbouring Se", "isotope": "17O", "quadrupole_coupling_size_MHz": 8.44, "highest_NQR_line_MHz": 2.47}, "O6": {"Vzz_1e21_V_per_m2": 13.3, "asymmetry": 0.36, "Vzz_axis": "towards a neighbouring Se", "isotope": "17O", "quadrupole_coupling_size_MHz": 8.24, "highest_NQR_line_MHz": 2.41}}}, "ground_state": {"method": "r²SCAN", "program": "dft", "energy_above_hull_meV_per_atom": 0, "magnetic_order": "none"}, "notes_on_the_results": {"notes": ["By Löwdin's projections, O1's p orbital along the axis of Vzz holds 1.40 electrons, and the two across it 1.79 each on average; O2's p orbital along the axis of Vzz holds 1.39 electrons, and the two across it 1.79 each on average; O3's p orbital along the axis of Vzz holds 1.38 electrons, and the two across it 1.79 each on average. These counts move charge from anions to cations, so they compare only between sites with like neighbours, and to about 0.03 electron. In our tests such counts followed large changes of a gradient, but not always those of about 10%.", "The remaining notes are on the crystal's structure and ground state.", "The ground state's band edges weren't searched for again with spin–orbit coupling, so its gap with that may be too wide."]}, "run_times": {"this_property": ["r²SCAN single point with electric field gradients (38 atoms, 72 k-points): 22 s on 16 vCPUs (AMD EPYC).", "r²SCAN single point (38 atoms, 72 k-points): 34 s on 16 vCPUs (AMD EPYC).", "Together these used 15 vCPU-minutes."]}}